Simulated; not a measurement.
{"formula": "CsV3O8", "space_group": "P2_1/m", "property": "phonon spectrum", "method": {"name": "harmonic phonons by finite displacements in r²SCAN", "program": "The DFT code for the forces and phonopy 4.13 for the interpolation, with our own scripts for the force constants and sums", "known_error": "In our tests of r²SCAN on insulators without moments, the highest optical frequency at Γ, without any longitudinal shift, was typically 1.3% from the measured one (91 crystals) and the entropy at 298 K 1.2% (62), with nine in ten within about 6 and 4%, but one soft polar mode was 30% too low."}, "notes": ["The force constants are from frozen waves at 8 distinct wavevectors, on a superlattice that is at least 10 Å across.", "The LO–TO splitting is from Born charges and ε∞ found by perturbation theory with r²SCAN.", "The optical frequencies at Γ are without the shift of the longitudinal modes.", "The sums over the modes are given whether or not the crystal survives to each temperature, and leave out anharmonicity and thermal expansion.", "An instability between the calculated wavevectors could be missed, as could a weak one to a uniform strain.", "The Debye temperature is that of a Debye spectrum with the same mean frequency, and can lie far from the usual one, which rests on the sound waves.", "The dispersion's lines are in the reciprocal axes of the conventional cell, and run from Γ up to the wave that doubles the primitive cell. A point with * is interpolated, which is least sure for the lowest branches, and can make a real mode imaginary. At ζ = 0 the longitudinal modes have their shift for that direction.", "Wavevectors q are in the reciprocal axes of the conventional cell.", "The remaining notes are on the crystal's structure and ground state.", "In our tests on thirteen oxides of pentavalent V, the gap in r²SCAN was from 13% narrower than the measured one to 30% wider, and more often wider."], "caution": "Some of these results are doubtful; see the notes after them.", "values": {"has_imaginary_modes": null, "highest_frequency_cm-1": 1066, "optical_frequencies_at_gamma_cm-1": [39, 45, 50, 60, 64, 77, 87, 120, 125, 129, 144, 149, 152, 172, 182, 182, 188, 189, 212, 218, 219, 228, 240, 246, 256, 264, 266, 266, 286, 302, 303, 304, 304, 318, 319, 336, 346, 364, 388, 393, 406, 407, 420, 446, 453, 460, 475, 494, 503, 509, 536, 537, 565, 616, 646, 651, 660, 668, 699, 766, 778, 810, 822, 1000, 1015, 1023, 1029, 1041, 1046], "highest_longitudinal_frequency_at_gamma_cm-1": 1066, "frequencies_at_zone_boundary_cm-1": {"q = (0, 0, 1/2)": [17, 24, 32, 46, 54, 54, 61, 69, 82, 88, 121, 124, 129, 144, 149, 156, 172, 182, 184, 185, 190, 210, 212, 219, 233, 239, 246, 258, 262, 265, 267, 286, 302, 304, 304, 305, 318, 319, 338, 346, 364, 387, 393, 406, 408, 420, 446, 458, 460, 475, 495, 504, 509, 537, 541, 565, 621, 645, 651, 660, 670, 724, 770, 778, 802, 821, 1007, 1011, 1026, 1028, 1050, 1063], "q = (1/2, 0, 1/2)": [27, 48, 55, 58, 64, 69, 78, 90, 109, 111, 114, 120, 123, 132, 147, 164, 168, 186, 186, 195, 197, 200, 208, 227, 235, 237, 237, 252, 260, 265, 276, 277, 280, 283, 295, 302, 304, 314, 353, 356, 360, 363, 395, 405, 435, 435, 443, 458, 470, 483, 499, 515, 520, 528, 546, 577, 594, 629, 630, 667, 671, 781, 787, 798, 818, 829, 1007, 1013, 1019, 1023, 1044, 1047], "q = (1/2, 0, 0)": [28, 47, 53, 54, 62, 66, 78, 79, 102, 111, 115, 120, 123, 133, 145, 164, 173, 185, 188, 195, 196, 200, 217, 228, 237, 237, 239, 252, 261, 262, 276, 276, 282, 282, 295, 302, 304, 310, 354, 356, 360, 362, 398, 403, 435, 435, 441, 458, 470, 483, 499, 515, 521, 529, 546, 573, 591, 630, 630, 666, 671, 784, 791, 804, 819, 834, 1003, 1013, 1016, 1028, 1043, 1046], "q = (0, 1/2, 0)": [33, 33, 42, 42, 49, 49, 75, 75, 79, 79, 101, 101, 137, 137, 163, 163, 170, 170, 186, 186, 205, 205, 216, 216, 226, 226, 250, 250, 265, 265, 289, 289, 301, 301, 314, 314, 325, 325, 358, 358, 366, 366, 400, 400, 421, 421, 447, 447, 469, 469, 512, 512, 535, 535, 584, 584, 645, 645, 661, 661, 692, 692, 790, 790, 818, 818, 1023, 1023, 1026, 1026, 1040, 1040], "q = (1/2, 1/2, 0)": [38, 38, 54, 54, 63, 63, 83, 83, 98, 98, 120, 120, 139, 139, 159, 159, 181, 181, 184, 184, 208, 208, 218, 218, 228, 228, 240, 240, 260, 260, 266, 266, 288, 288, 298, 298, 313, 313, 350, 350, 356, 356, 408, 408, 437, 437, 460, 460, 490, 490, 494, 494, 525, 525, 547, 547, 592, 592, 660, 660, 735, 735, 804, 804, 826, 826, 1009, 1009, 1023, 1023, 1043, 1043], "q = (1/2, 1/2, 1/2)": [40, 40, 56, 56, 67, 67, 87, 87, 100, 100, 121, 121, 138, 138, 160, 160, 181, 181, 184, 184, 201, 201, 219, 219, 228, 228, 238, 238, 260, 260, 267, 267, 289, 289, 296, 296, 312, 312, 350, 350, 358, 358, 409, 409, 437, 437, 459, 459, 490, 490, 494, 494, 524, 524, 547, 547, 592, 592, 660, 660, 737, 737, 799, 799, 823, 823, 1014, 1014, 1019, 1019, 1044, 1044], "q = (0, 1/2, 1/2)": [41, 41, 48, 48, 56, 56, 69, 69, 76, 76, 104, 104, 139, 139, 164, 164, 170, 170, 187, 187, 203, 203, 211, 211, 230, 230, 250, 250, 264, 264, 288, 288, 302, 302, 315, 315, 324, 324, 357, 357, 364, 364, 399, 399, 420, 420, 449, 449, 469, 469, 511, 511, 535, 535, 585, 585, 635, 635, 662, 662, 686, 686, 778, 778, 813, 813, 1019, 1019, 1026, 1026, 1048, 1048]}, "dispersion_cm-1": {"(ζ, 0, 0)": {"ζ = 0": [0, 0, 0, 39, 45, 50, 62, 64, 77, 88, 120, 125, 129, 144, 149, 152, 172, 182, 182, 188, 189, 212, 218, 219, 233, 240, 254, 256, 264, 266, 266, 287, 303, 304, 304, 318, 319, 336, 346, 362, 374, 388, 393, 406, 407, 443, 446, 460, 475, 494, 502, 503, 509, 536, 547, 565, 634, 646, 651, 660, 668, 754, 766, 810, 822, 822, 1000, 1015, 1029, 1036, 1045, 1046], "ζ = 1/4*": [30, 35, 49, 49, 56, 56, 62, 77, 85, 98, 119, 122, 128, 141, 154, 159, 172, 175, 178, 183, 202, 206, 219, 222, 227, 240, 251, 255, 265, 268, 273, 280, 281, 296, 303, 304, 321, 326, 339, 350, 371, 377, 400, 406, 422, 438, 444, 458, 473, 487, 503, 506, 519, 531, 552, 556, 618, 635, 644, 660, 667, 775, 788, 805, 808, 835, 1002, 1015, 1020, 1034, 1041, 1048], "ζ = 1/2": [28, 47, 53, 54, 62, 66, 78, 79, 102, 111, 115, 120, 123, 133, 145, 164, 173, 185, 188, 195, 196, 200, 217, 228, 237, 237, 239, 252, 261, 262, 276, 276, 282, 282, 295, 302, 304, 310, 354, 356, 360, 362, 398, 403, 435, 435, 441, 458, 470, 483, 499, 515, 521, 529, 546, 573, 591, 630, 630, 666, 671, 784, 791, 804, 819, 834, 1003, 1013, 1016, 1028, 1043, 1046]}, "(0, ζ, 0)": {"ζ = 0": [0, 0, 0, 43, 45, 50, 60, 64, 79, 87, 120, 125, 129, 144, 149, 152, 172, 182, 182, 188, 189, 212, 218, 219, 228, 240, 246, 258, 264, 266, 278, 286, 302, 304, 304, 318, 319, 328, 340, 364, 367, 388, 393, 407, 420, 420, 446, 453, 460, 477, 503, 509, 536, 537, 565, 616, 642, 646, 651, 668, 684, 699, 778, 805, 810, 822, 1015, 1023, 1023, 1029, 1041, 1046], "ζ = 1/4*": [14, 30, 34, 44, 47, 49, 61, 65, 82, 85, 109, 117, 131, 145, 153, 155, 170, 179, 183, 189, 193, 213, 215, 217, 227, 233, 246, 254, 265, 272, 279, 288, 302, 302, 305, 319, 322, 331, 342, 363, 365, 383, 392, 406, 420, 421, 446, 449, 465, 474, 507, 511, 535, 536, 570, 604, 643, 646, 656, 666, 687, 697, 781, 801, 814, 821, 1019, 1023, 1023, 1029, 1041, 1043], "ζ = 1/2": [33, 33, 42, 42, 49, 49, 75, 75, 79, 79, 101, 101, 137, 137, 163, 163, 170, 170, 186, 186, 205, 205, 216, 216, 226, 226, 250, 250, 265, 265, 289, 289, 301, 301, 314, 314, 325, 325, 358, 358, 366, 366, 400, 400, 421, 421, 447, 447, 469, 469, 512, 512, 535, 535, 584, 584, 645, 645, 661, 661, 692, 692, 790, 790, 818, 818, 1023, 1023, 1026, 1026, 1040, 1040]}, "(0, 0, ζ)": {"ζ = 0": [0, 0, 0, 39, 45, 50, 61, 64, 77, 107, 120, 125, 129, 144, 149, 152, 172, 182, 182, 188, 189, 212, 218, 219, 229, 240, 247, 256, 264, 266, 266, 286, 303, 304, 304, 304, 318, 319, 336, 346, 364, 388, 393, 406, 407, 420, 446, 458, 460, 475, 494, 503, 509, 536, 544, 565, 621, 646, 651, 660, 668, 723, 766, 781, 810, 822, 1000, 1015, 1026, 1029, 1046, 1066], "ζ = 1/4*": [11, 16, 36, 36, 46, 52, 58, 66, 82, 98, 120, 125, 129, 144, 149, 154, 172, 182, 183, 186, 190, 211, 215, 219, 231, 240, 246, 257, 263, 266, 267, 286, 303, 304, 304, 305, 318, 319, 337, 346, 364, 387, 393, 406, 407, 420, 446, 458, 460, 475, 494, 503, 509, 536, 543, 565, 621, 646, 651, 660, 669, 724, 768, 780, 806, 821, 1003, 1013, 1026, 1029, 1047, 1065], "ζ = 1/2": [17, 24, 32, 46, 54, 54, 61, 69, 82, 88, 121, 124, 129, 144, 149, 156, 172, 182, 184, 185, 190, 210, 212, 219, 233, 239, 246, 258, 262, 265, 267, 286, 302, 304, 304, 305, 318, 319, 338, 346, 364, 387, 393, 406, 408, 420, 446, 458, 460, 475, 495, 504, 509, 537, 541, 565, 621, 645, 651, 660, 670, 724, 770, 778, 802, 821, 1007, 1011, 1026, 1028, 1050, 1063]}}, "density_of_states": {"bin_width_cm-1": 100, "percent_of_modes": [13, 16, 18, 12, 11, 9, 6, 4, 4, 0, 8]}, "mean_frequency_cm-1": 394, "mean_frequency_by_element_cm-1": {"Cs": 55, "V": 365, "O": 447}, "debye_temperature_of_the_mean_frequency_K": 756, "widest_gap_cm-1": 163, "branch_groups": [{"branches": 66, "range_cm-1": [0, 837], "kinetic_energy_percent": {"O": 66, "V": 25}}, {"branches": 6, "range_cm-1": [1000, 1066], "kinetic_energy_percent": {"O": 74, "V": 26}}], "zero_point_energy_meV_per_atom": 73.3, "vibrational_free_energy_meV_per_atom": {"50 K": 73, "100 K": 71, "200 K": 60, "298 K": 42, "600 K": -48, "1000 K": -222}, "vibrational_entropy_J_per_K_mol_atoms": {"50 K": 2.5, "100 K": 6.5, "200 K": 14.4, "298 K": 21.0, "600 K": 35.4, "1000 K": 47.3}, "isochoric_heat_capacity_J_per_K_mol_atoms": {"50 K": 3.8, "100 K": 8.3, "200 K": 14.6, "298 K": 18.2, "600 K": 22.6, "1000 K": 24.0}, "isochoric_specific_heat_at_298_K_J_per_g_K": 0.528, "mean_on_site_force_constant_N_per_m": {"Cs": 28, "V": 622, "O": 258}, "rms_displacement_along_one_axis_at_298_K_Å": null, "rms_displacement_along_one_axis_at_0_K_Å": null, "rms_displacement_by_axis_at_298_K_Å": null}, "structure": {"cell": {"a": 5.033, "b": 8.519, "c": 8.298, "beta": 96.35}, "sites": [["Cs", "2e", 0.0645, 0.25, 0.4463], ["V", "2e", 0.0816, 0.25, 0.9371], ["V", "4f", 0.4331, 0.5566, 0.1719], ["O", "2e", 0.4288, 0.25, 0.7631], ["O", "2e", 0.8938, 0.25, 0.0784], ["O", "4f", 0.1079, 0.6024, 0.2084], ["O", "4f", 0.3223, 0.0892, 0.9967], ["O", "4f", 0.4454, 0.5562, 0.685]], "relaxed_in": "r²SCAN", "starting_structure": "a calculated one from the Materials Project"}, "ground_state": {"method": "r²SCAN", "program": "dft", "energy_above_hull_meV_per_atom": 0, "magnetic_order": "none"}, "notes_on_the_results": {"notes": ["The zone's boundary is listed only where a wave doubles the cell. The softest mode there has 49% of its kinetic energy on V and 42% on O, and moves the atoms mostly along b.", "A mode at Γ or on the zone's boundary is too soft, beside the calculation's noise, to be sure of its frequency or that it's real, so the displacements are unsettled and may be far off, and the sums at 50 to 200 K are less sure than the rest.", "The remaining notes are on the crystal's structure and ground state.", "Learned potentials relaxed some other structures of this formula and put them higher, and DFT didn't calculate them, so one may still be lower."]}, "run_times": {"this_property": ["r²SCAN single point, 178 runs: from 12 s (24 atoms, 96 k-points) to 1.7 min (48 atoms, 48 k-points) on 16 vCPUs, summing to 1.7 h.", "r²SCAN DFPT permittivity and Born charges with their ground state (24 atoms, 54 k-points, further k-points of its own for the field's response): 79 s on 4 vCPUs (Intel Xeon Platinum 8124M).", "phonopy, phonon spectrum and thermal properties from given force constants (24 atoms): 6 s on 4 vCPUs (AMD EPYC).", "phonopy, phonon density of states from given force constants (24 atoms): 4 s on 4 vCPUs (AMD EPYC).", "phonopy, phonon dispersion from given force constants (24 atoms): 2 s on 4 vCPUs (AMD EPYC).", "Together these used 28 vCPU-hours."]}}